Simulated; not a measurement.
{"formula": "MnAuSb2", "space_group": "Pm", "property": "magnetic moments under pressure", "method": {"name": "r²SCAN, from cells of slightly less and more volume with the shape and atoms relaxed, at 0 K", "program": "dft", "known_error": "In our tests of r²SCAN on three strongly magnetic metals, the net moment's fall with pressure was within 12% of the measured one in two of them, but three times too small in YFe₂, and in 29 crystals whose d ln m/d ln V was 1 or more, another meta-GGA found no magnetic order in half, and typically differed by a factor of two in the rest."}, "notes": ["The values leave out spin–orbit coupling.", "The remaining notes are on the crystal's structure and ground state.", "r²SCAN can give a metal moments that are too large, or that the real one lacks, and can choose the wrong order."], "caution": "The crystal's structure or ground state is in some doubt; see the notes after the results.", "values": {"log_moment_slope_with_log_volume": 0.47, "hydrostatic_bulk_modulus_GPa": 69.9}, "structure": {"cell": {"a": 4.132, "b": 3.915, "c": 5.598, "beta": 104.08}, "sites": [["Mn", "1a", 0, 0, 0], ["Au", "1b", 0.3232, 0.5, 0.3833], ["Sb", "1a", 0.8514, 0, 0.4739], ["Sb", "1b", 0.4659, 0.5, 0.9068]], "relaxed_in": "r²SCAN", "starting_structure": "a calculated one from the Alexandria database"}, "ground_state": {"method": "r²SCAN", "program": "dft", "energy_above_hull_meV_per_atom": 117, "magnetic_order": "ferromagnetic"}, "notes_on_the_results": {"notes": ["With 2% less and more volume (steps of 0.02 in ln V), and the shape and atoms relaxed, in the same magnetic order, the pressure changes by +1.48 and −1.32 GPa, which is a bulk modulus of 69.9 GPa. Each 1% of volume changes a by 0.34%, b by 0.30% and c by 0.27%, and the angles too.", "The integral of the spin density's size, which is 1.18 μB per atom, changes by −0.98% when squeezed and by +0.91% when stretched, so d ln m/d ln V is 0.47. The net moment changes by −0.039 and +0.037 μB per formula unit.", "The remaining notes are on the crystal's structure and ground state.", "The crystal's relaxation moved far from the starting structure."]}, "run_times": {"this_property": ["r²SCAN relaxation in a fixed cell, 9 runs (4 atoms, 2,304 k-points, spin-polarised): from 45 s (2 steps) to 2.0 min (3 steps) on 16 vCPUs (Intel Xeon), summing to 12 min."]}}